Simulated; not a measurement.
{"formula": "CuPN2", "space_group": "I-42d", "property": "vacancy", "of": {"defect": "P vacancy", "charge": 0}, "method": {"name": "r²SCAN supercell, relaxed in a fixed cell", "program": "dft", "known_error": "In 25 pure metals the vacancy's energy was 0.3 eV from the measured one on average and up to 1.1 eV off, and five vacancies other than O's in compounds with a gap were 0.2 to 1.1 eV too low; no alloy or metallic compound was checked, and of magnetic compounds only two oxides, whose O vacancies were 0.3 and 0.9 eV too high."}, "notes": ["Those differ slightly, which adds to the error of any difference between the runs, and can by itself fail a check.", "It is in a supercell of 128 atoms that repeats every 11.8 Å.", "In the compound the chemical potential of P is at most its element's, and wherever it is lower, the vacancy costs less by as much.", "This functional tends to spread holes that may really be localised, with a distortion and a deep level, and no starting structure was made to localise a single one.", "Only the neutral defect was calculated, though in a crystal with a gap a charged one may cost less.", "The remaining notes are on the crystal's structure and ground state.", "The gap in r²SCAN is typically 20 to 30% too narrow, by our tests."], "structure": {"cell": {"a": 4.461, "c": 7.692}, "sites": [["Cu", "4a", 0, 0, 0], ["P", "4b", 0, 0, 0.5], ["N", "8d", 0.3341, 0.25, 0.125]], "relaxed_in": "r²SCAN", "starting_structure": "a calculated one from the Materials Project"}, "values": {"formation_energy_with_its_atom_put_in_its_element_eV": 5.52, "the_same_with_no_atom_moved_eV": 8.8, "element_as": "black P (space group Cmce; measured enthalpies usually start from red P or else from white P, which lies higher)", "change_of_net_moment_muB": 5.0}, "ground_state": {"method": "r²SCAN", "program": "dft", "energy_above_hull_meV_per_atom": 16, "magnetic_order": "none"}, "notes_on_the_results": {"notes": ["Relaxing moves the nearest atoms: 4 N by 0.21 Å outwards. The distances that shorten by 0.4 Å or more, to under 3.6 Å, are 4 Cu–Cu from 2.94 to 2.41 Å, 4 Cu–N from 3.18 to 2.04 Å, 4 Cu–P from 3.15 to 2.73 Å, 4 Cu–Cu from 4.97 to 3.15 Å, 2 Cu–Cu from 4.46 to 3.23 Å, 4 Cu–P from 3.85 to 3.09 Å and 8 more, which may include new bonds. Further out, 4 Cu move by 1.1 Å.", "The crystal's gap in r²SCAN is 2.13 eV, and the vacancy leaves 4.0 empty states in it, about 0.5 eV above the valence band, and 1.0 holes in the valence band or near it.", "A learned potential (PET-OMat) gave DFT its first guess, and found no other low minimum by pushing the atoms around this vacancy. From the undistorted crystal, DFT reached the same energy. Four further starting structures for DFT had a new bond or two between the vacancy's anions. Those gave no clearly lower form. Also relaxed: the same site from a starting structure with bonded anions, 1.65 eV higher (its largest move is N's 1.52 Å and its shortest new contact is N–N at 1.27 Å); the same site from a starting structure with bonded anions, 2.21 eV higher (its largest move is N's 0.77 Å and its shortest new contact is N–N at 1.42 Å); the same site from a starting structure with bonded anions, 2.40 eV higher (its largest move is N's 1.59 Å and its shortest new contact is N–N at 1.30 Å); the same site from a starting structure with bonded anions, 3.77 eV higher."]}, "run_times": {"this_property": ["The learned potential PET-OMat, relaxations of a supercell with a vacancy (127 atoms, 1 defect position): 92 s on 16 vCPUs (Intel Xeon).", "r²SCAN relaxation in a fixed cell, 13 runs (2×2×2 k-mesh): from 46 s (127 atoms, 6 steps) to 4.2 min (127 atoms, 17 steps) on 16 vCPUs (AMD EPYC), summing to 25 min.", "r²SCAN single point, 16 runs (127 atoms, spin-polarised): from 42 s to 2.1 min (both of those: 2×2×2 k-mesh) on 16 vCPUs (AMD EPYC), summing to 21 min.", "r²SCAN single point, 2 runs (8 atoms): 5 s (128 k-points) and 7 s (256 k-points) on 4 vCPUs (AMD EPYC).", "r²SCAN single point, 4 runs (127 atoms, 2×2×2 k-mesh, spin-polarised): 6.3 to 8.1 min each on 16 vCPUs (AMD EPYC), summing to 29 min.", "Together these used 21 vCPU-hours.", "Its runs, timed or not, include those on the perfect crystal, but not any shared ones behind its element's energy."]}}